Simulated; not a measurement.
{"conductor": "W (bcc)", "boundary": "Σ43 (556)[1-10] symmetric tilt boundary", "disorientation_deg": 60.8, "series": ["The resistance of grain boundaries in W (bcc): symmetric tilt about [1-10]", "The resistance of the Σ43 (556)[1-10] symmetric tilt boundary in cubic conductors"], "method": "Landauer transmission at zero bias between two semi-infinite perfect crystals, from plane-wave PAW DFT in our DFT code, in r²SCAN, PBEsol, LAK (the meta-GGA of Lebeda, Aschebrock and Kümmel) and PBEsol+SOC (with spin–orbit coupling), all on one structure. The junction's potential comes from a slab of 143 atoms, with about 15 Å or more of each crystal, k-points that span 38 Å or more, a Gaussian smearing of 0.1 eV and no search for lower electronic states. Each crystal's potential comes from a bulk run of its own. The plane waves fade out smoothly around 330 eV in r²SCAN, 330 eV in PBEsol, 570 eV in LAK and 330 eV in PBEsol+SOC. The conductance per area, G, is averaged over the electrons' energies at 300 K, with the atoms at rest, and is summed over 470 inequivalent k-points in r²SCAN, which the program refined. With G₁ and G₂ the perfect crystals' ballistic conductances, the specific resistance is 1/G − (1/G₁ + 1/G₂)/2, a formula that takes the arriving electrons' directions to be randomised. 1 fΩ m² is 10⁻¹⁵ Ω m². In r²SCAN, PBEsol, LAK and PBEsol+SOC we left out the program's second self-consistent run, at 300 K and on refined k-points.", "structure_found_by": "The clean boundary is flat, ordered and at 0 K. 3,070 trials on interatomic potentials, ranked by the learned potential PET-MAD, proposed its forms. r²SCAN relaxed the best in a periodic bicrystal, whose boundaries are about 13 Å apart, and this is the lowest that ended soundly, or the simplest that ties with it. It was then set between two perfect crystals at r²SCAN's lattice, which were held at the offset of that bicrystal's grains, and r²SCAN relaxed the 19 Å between them again, in a slab with about 7 Å or more of each.", "tests": "On 15 ordered grain boundaries in 11 conductors, 25 Å of each crystal in the slab changed the resistance by at most 0.5%. Relaxing a region about 10 Å thicker around each of those boundaries changed its resistance by at most 2%. As a second code, SIESTA with TBtrans repeated 200 of our smaller ordered boundaries in PBEsol, on the same structures and by the same formula. Of those, 95 had a guest, and 183 were drawn at random. It gave no result on 2 more. Our DFT code's whole resistance differed from SIESTA's by a median 1.3%, and by at most 20%.", "lab_check": "This method missed its lab check. As a share of what measured polycrystals show for each boundary crossed, which is itself uncertain by up to twofold, the median resistance of clean coincidence boundaries was about 90% in Al, 20% in Cu and 20% in Ni. Against less certain measurements it was about 50% in Au and 80% in Mo. Aluminium's coherent twin resisted 9 times as much as in its one measurement, in each of two programs. Earlier studies by this method missed too, as real boundaries in bulk metals resisted more than the calculated ones.", "doubts": ["Some of these results are doubtful; see the notes after them."], "results": {"r²SCAN": {"specific_resistance_fOhm_m2": 1.23, "conductance_per_fOhm_m2": 0.4141, "perfect_crystal's_ballistic_conductance_per_fOhm_m2": 0.843, "percent_of_channels_reflected": 50.9, "program's_estimate_of_the_k_sum's_error_in_the_conductance_percent": 0.7}, "PBEsol": {"specific_resistance_fOhm_m2": 1.11, "conductance_per_fOhm_m2": 0.4564, "perfect_crystal's_ballistic_conductance_per_fOhm_m2": 0.929, "percent_of_channels_reflected": 50.9, "program's_estimate_of_the_k_sum's_error_in_the_conductance_percent": 0.7}, "LAK": {"specific_resistance_fOhm_m2": 1.57, "conductance_per_fOhm_m2": 0.3408, "perfect_crystal's_ballistic_conductance_per_fOhm_m2": 0.736, "percent_of_channels_reflected": 53.7, "program's_estimate_of_the_k_sum's_error_in_the_conductance_percent": 0.7}, "PBEsol+SOC": {"specific_resistance_fOhm_m2": 1.33, "conductance_per_fOhm_m2": 0.3851, "perfect_crystal's_ballistic_conductance_per_fOhm_m2": 0.791, "percent_of_channels_reflected": 51.3, "program's_estimate_of_the_k_sum's_error_in_the_conductance_percent": 0.8}}, "range_across_methods_as_percent_of_their_mean": 35.1, "resistivity_that_one_such_boundary_across_a_line_every_10_nm_would_add_uOhm_cm": {"r²SCAN": 12.3, "PBEsol": 11.1, "LAK": 15.7, "PBEsol+SOC": 13.3}, "copper_calculated_likewise": {"boundary": "Σ5 (210)[001] symmetric tilt boundary", "specific_resistance_fOhm_m2": {"r²SCAN": 0.142, "PBEsol": 0.14, "LAK": 0.146}, "this_boundary's_over_that": {"r²SCAN": 8.7, "PBEsol": 7.9, "LAK": 11}}, "the_boundary": {"about": "In r²SCAN, for the clean boundary in the periodic bicrystal. A bond joins atoms within 3.83 Å. An atom is disturbed if its neighbours lie, as a root mean square, over a tenth of the shortest bond from their places in either grain.", "lattice_constants_A": [3.169, 3.169, 3.169], "energy_J_m2": 2.675, "excess_volume_A3_per_A2": 0.3, "repeat's_area_A2": 46.6, "the_boundary's_plane_is": "no mirror or glide plane", "disturbed_atoms_per_nm2": 30.1, "net_bonds_missing_per_nm2": 17.2, "shortest_distances_A": {"bicrystal": {"W–W": 2.45}, "bulk": {"W–W": 2.74}}}, "its_electrons": {"method": "r²SCAN", "percent_reflected_at_0.15_eV_below_the_Fermi_level_at_it_and_0.15_eV_above": [48, 51, 56], "least_and_most_Bader_charge_e": {"between_the_crystals": {"W": [-0.24, 0.17]}, "in_the_lower_crystal": {"W": 0.01}}}, "structure": {"repeat_in_the_plane_A": [[4.4816, 0.0, 0.0], [0.0, 10.3902, 0.0]], "lower_crystal": {"fills_the_heights_below_A": 3.261, "vectors_A": [[-4.4816, 0.0, 0.0], [0.0, -10.3902, 0.0], [2.2408, -3.8661, 0.3417]], "atoms_A": [["W", 2.241, 3.78, 6.508]]}, "atoms_between_A": [["W", 0.0, 7.407, 3.437], ["W", 2.241, 3.541, 3.772], ["W", 0.0, 10.062, 4.12], ["W", 2.241, 6.199, 4.458], ["W", 0.0, 2.33, 4.795], ["W", 2.241, 8.854, 5.141], ["W", 0.0, 4.987, 5.466], ["W", 2.241, 1.12, 5.823], ["W", 0.0, 7.646, 6.169], ["W", 2.241, 3.774, 6.504], ["W", 0.0, 10.3, 6.841], ["W", 2.241, 6.445, 7.189], ["W", 0.0, 2.564, 7.532], ["W", 2.241, 9.095, 7.891], ["W", 0.0, 5.224, 8.178], ["W", 2.241, 1.367, 8.573], ["W", 0.0, 7.882, 8.922], ["W", 2.241, 4.021, 9.234], ["W", 0.0, 0.148, 9.556], ["W", 2.241, 6.706, 9.948], ["W", 0.0, 2.801, 10.281], ["W", 2.241, 9.306, 10.63], ["W", 0.0, 5.431, 10.766], ["W", 2.241, 1.677, 11.329], ["W", 0.0, 8.131, 11.804], ["W", 2.241, 4.292, 11.981], ["W", 0.0, 0.41, 12.101], ["W", 0.0, 5.801, 13.195], ["W", 2.241, 9.688, 13.316], ["W", 0.0, 3.099, 13.366], ["W", 2.241, 7.084, 13.916], ["W", 0.0, 0.604, 14.551], ["W", 2.241, 4.402, 14.687], ["W", 0.0, 8.304, 14.932], ["W", 2.241, 1.82, 15.35], ["W", 0.0, 5.634, 15.731], ["W", 2.241, 9.497, 16.032], ["W", 0.0, 2.999, 16.371], ["W", 2.241, 6.864, 16.692], ["W", 0.0, 0.322, 17.108], ["W", 2.241, 4.201, 17.4], ["W", 0.0, 8.058, 17.731], ["W", 2.241, 1.548, 18.088], ["W", 0.0, 5.412, 18.436], ["W", 2.241, 9.268, 18.769], ["W", 0.0, 2.751, 19.113], ["W", 2.241, 6.615, 19.455], ["W", 0.0, 0.088, 19.812], ["W", 2.241, 3.954, 20.14], ["W", 0.0, 7.823, 20.475], ["W", 2.241, 1.298, 20.826], ["W", 0.0, 5.165, 21.16], ["W", 2.241, 9.028, 21.504], ["W", 0.0, 2.51, 21.848], ["W", 2.241, 6.372, 22.179]], "upper_crystal": {"fills_the_heights_above_A": 22.36, "vectors_A": [[4.4816, 0.0, 0.0], [0.0, 10.3902, 0.0], [-2.2408, 3.8661, 0.3417]], "atoms_A": [["W", 2.241, 6.61, 19.455]]}}, "notes_on_the_results": {"doubts": ["In the transmission's longer slab r²SCAN leaves a force of 0.17 eV/Å on a relaxed atom."]}, "run_times": ["r²SCAN relaxation between two leads, in our DFT code (95 atoms): 229 s on 32 vCPUs (AMD EPYC 9755).", "r²SCAN transmission in our DFT code (143 atoms): 119 s on one H100.", "PBEsol transmission in our DFT code (143 atoms): 1,119 s on 32 vCPUs (AMD EPYC).", "LAK transmission in our DFT code (143 atoms): 173 s on one H100.", "PBEsol+SOC transmission in our DFT code (143 atoms): 533 s on one H100."]}